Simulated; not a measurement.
{"material": "amorphous Ta₀.₇Ca₀.₃O₂.₀₅ on 4H-SiC", "family": "amorphous insulators on GaN and silicon carbide", "design": {"channel": "4H-SiC", "host": "Ta", "guest": "Ca", "share": 0.3, "nitrogen": 0}, "what": "one cell of amorphous Ta₀.₇Ca₀.₃O₂.₀₅", "formula": "Ca10Ta24O70", "method": "Quenched from the melt with the learned potential PET-MAD, which also gave the vibrations, and relaxed with its cell in r²SCAN (our DFT code). The gap with vibrations is from one snapshot, so its difference from the gap at rest is noisy. A gap is at Γ. It passes over one filled level for every 20 anions, and up to as many empty ones that are spread over fewer than ten atoms. The optical permittivity is from r²SCAN in VASP.", "check_against_measurements": {"summary": "Barriers for holes were compared with 18 photoemission values from three groups, mostly of simple oxides on GaN. A change of insulator within one group's values was 0.63 eV off, against 1.03 eV for predicting no change, but among the metal oxides alone it was hardly better than predicting no change. Barriers for electrons failed the same check (1.6 eV off, no better than no change), and oxynitrides, the interface's own dipole and the other properties are unchecked.", "properties": {"barrier for holes": {"bar": "missed, with an error in a change of 0.63 eV, where 0.5 was allowed and predicting no change gives 1.03", "least_change_taken_as_resolved": "0.65 eV"}}, "failed": {"barrier for electrons": "an error in a change of 1.63 eV, against a bar of 0.50 and 1.60 for predicting no change"}}, "known_limit": "Against 12 measured cases on GaN and SiC, ten of this method's conduction edges were within about 0.8 eV, as often high as low. MgO's was about 3 eV too low, and that of an oxide of Al and Ti 1.5 eV too high. So a change in the barrier for electrons between insulators was no better than predicting none.", "caveats": ["By our own rule, a cell is partly crystallised if its cations' strongest Bragg peak is over half a perfect crystal's. Glassy ones have 0.15 to 0.4 of it, and some lie between.", "The hybrid's gaps of these glasses can miss those of real films by about 2 eV either way. Silica's is 9.9 eV against a measured 8.9 (Afanas'ev and Stesmans, 2000), and MgO's barriers on GaN are 2.3 eV for holes and 0.1 for electrons, against a measured 1.2 and 2.8 (Supardan and colleagues, 2019)."], "quench_ps": 13.8, "partly_crystallised": false, "density_g_cm3": 5.654, "optical_permittivity_zz": 3.238, "gap_ev": {"r2scan": 4.025, "hse06": 5.099, "dielectric_dependent_pbe0": 6.427, "dielectric_dependent_pbe0_with_vibrations": 6.274}, "cations": {"Ca": {"anions_around": 5.8, "median_bond_angstrom": 2.398}, "Ta": {"anions_around": 5.583, "median_bond_angstrom": 1.962}}, "largest_force_left_ev_angstrom": 0.021, "structure_from_learned_potential": {"lattice_angstrom": [[11.97, 0.0, 0.0], [0.0, 11.97, 0.0], [0.0, 0.0, 11.97]], "sites_fractional": [["O", 0.134, 0.1334, 0.4578], ["Ca", 0.7126, 0.2337, 0.1055], ["Ta", 0.4462, 0.073, 0.6093], ["Ta", 0.8854, 0.77, 0.0801], ["O", 0.5402, 0.9185, 0.2868], ["O", 0.8587, 0.9313, 0.0573], ["O", 0.6205, 0.5812, 0.3288], ["Ta", 0.4012, 0.8615, 0.2223], ["Ca", 0.9564, 0.9513, 0.8826], ["Ta", 0.2855, 0.9295, 0.745], ["O", 0.3904, 0.841, 0.8331], ["O", 0.3571, 0.4258, 0.8787], ["Ta", 0.0378, 0.0372, 0.5577], ["Ta", 0.0851, 0.8235, 0.6603], ["O", 0.8817, 0.2904, 0.0116], ["O", 0.1996, 0.6811, 0.4548], ["O", 0.9896, 0.8254, 0.1866], ["O", 0.2149, 0.2913, 0.711], ["Ta", 0.507, 0.5531, 0.2366], ["O", 0.0915, 0.4196, 0.044], ["Ta", 0.161, 0.432, 0.1859], ["Ca", 0.0259, 0.578, 0.9454], ["O", 0.0663, 0.4487, 0.3053], ["O", 0.7857, 0.5272, 0.9378], ["O", 0.5023, 0.0626, 0.4644], ["O", 0.8602, 0.9668, 0.3007], ["O", 0.4275, 0.6615, 0.9685], ["O", 0.9798, 0.9413, 0.6855], ["O", 0.0148, 0.0882, 0.0375], ["Ta", 0.5051, 0.8098, 0.9322], ["O", 0.5973, 0.6384, 0.6656], ["O", 0.002, 0.4701, 0.7746], ["Ta", 0.7588, 0.5518, 0.0869], ["O", 0.6303, 0.7271, 0.8857], ["O", 0.7377, 0.7159, 0.1051], ["O", 0.5364, 0.155, 0.1564], ["O", 0.1908, 0.5891, 0.1887], ["Ta", 0.5106, 0.0733, 0.3034], ["O", 0.5009, 0.3704, 0.4972], ["O", 0.5853, 0.4948, 0.8556], ["O", 0.3697, 0.5103, 0.101], ["O", 0.0576, 0.1621, 0.6547], ["Ta", 0.658, 0.0674, 0.83], ["O", 0.3947, 0.5192, 0.3575], ["O", 0.4341, 0.6962, 0.2156], ["O", 0.6637, 0.122, 0.3294], ["Ca", 0.1075, 0.5144, 0.4746], ["O", 0.9153, 0.6044, 0.1086], ["O", 0.897, 0.0591, 0.4943], ["Ca", 0.2119, 0.1445, 0.2646], ["O", 0.0907, 0.0053, 0.2486], ["O", 0.2613, 0.8065, 0.1489], ["Ta", 0.0344, 0.3114, 0.7397], ["O", 0.8472, 0.2585, 0.4037], ["O", 0.8931, 0.2659, 0.7569], ["O", 0.1949, 0.6522, 0.9687], ["O", 0.8713, 0.1515, 0.2102], ["O", 0.1471, 0.8854, 0.8125], ["O", 0.3577, 0.07, 0.7674], ["Ta", 0.4267, 0.271, 0.1409], ["O", 0.6718, 0.1935, 0.9181], ["O", 0.3649, 0.0188, 0.2297], ["O", 0.7716, 0.4837, 0.7115], ["O", 0.8188, 0.6866, 0.7379], ["O", 0.5804, 0.1025, 0.691], ["Ta", 0.2904, 0.6602, 0.0821], ["Ta", 0.4008, 0.3644, 0.3871], ["Ta", 0.8166, 0.116, 0.3629], ["Ta", 0.9526, 0.9976, 0.1782], ["O", 0.7953, 0.0159, 0.8106], ["O", 0.1881, 0.9883, 0.6305], ["Ca", 0.1304, 0.8188, 0.311], ["Ta", 0.6814, 0.6112, 0.7833], ["O", 0.9274, 0.5562, 0.5311], ["Ca", 0.2985, 0.246, 0.8692], ["O", 0.2521, 0.3588, 0.4598], ["Ca", 0.7626, 0.3534, 0.8534], ["O", 0.5041, 0.3824, 0.248], ["O", 0.4063, 0.2069, 0.3206], ["O", 0.5797, 0.9524, 0.8994], ["Ca", 0.5644, 0.5514, 0.5075], ["O", 0.0665, 0.3581, 0.5805], ["O", 0.3222, 0.8522, 0.3694], ["Ta", 0.0252, 0.2468, 0.0298], ["O", 0.4339, 0.6807, 0.5137], ["O", 0.2865, 0.3439, 0.229], ["O", 0.3431, 0.1822, 0.5688], ["O", 0.2471, 0.7812, 0.6562], ["O", 0.0321, 0.683, 0.6918], ["O", 0.3124, 0.2094, 0.0587], ["Ta", 0.4647, 0.4899, 0.9599], ["O", 0.3966, 0.9226, 0.6083], ["O", 0.5903, 0.5448, 0.0936], ["O", 0.47, 0.8637, 0.0734], ["Ta", 0.9074, 0.5675, 0.679], ["Ta", 0.1916, 0.2502, 0.5612], ["Ca", 0.9115, 0.3531, 0.2664], ["O", 0.0957, 0.2587, 0.8854], ["O", 0.5081, 0.3425, 0.0267], ["O", 0.7679, 0.4154, 0.1632], ["O", 0.9491, 0.7595, 0.9413], ["O", 0.0689, 0.8723, 0.5055], ["O", 0.0775, 0.2655, 0.1815], ["Ta", 0.3166, 0.7679, 0.5057]]}, "structure_after_r2scan": {"lattice_angstrom": [[12.015, 0.129, -0.041], [0.129, 11.806, -0.029], [-0.041, -0.029, 12.142]], "sites_fractional": [["O", 0.1363, 0.1366, 0.4579], ["Ca", 0.7072, 0.2376, 0.1011], ["Ta", 0.4464, 0.0707, 0.6091], ["Ta", 0.8812, 0.7757, 0.0766], ["O", 0.5392, 0.9136, 0.2854], ["O", 0.8584, 0.9397, 0.0574], ["O", 0.623, 0.5811, 0.3265], ["Ta", 0.4004, 0.8619, 0.2192], ["Ca", 0.9578, 0.9528, 0.8803], ["Ta", 0.2863, 0.9269, 0.7406], ["O", 0.3876, 0.8388, 0.8347], ["O", 0.3635, 0.4217, 0.8809], ["Ta", 0.0392, 0.0402, 0.5538], ["Ta", 0.0847, 0.8253, 0.6584], ["O", 0.8833, 0.2902, 0.0123], ["O", 0.2012, 0.6806, 0.4509], ["O", 0.9877, 0.8261, 0.1828], ["O", 0.2157, 0.2821, 0.7149], ["Ta", 0.5096, 0.5509, 0.2361], ["O", 0.0891, 0.4216, 0.0477], ["Ta", 0.1562, 0.4325, 0.1898], ["Ca", 0.0238, 0.5779, 0.9465], ["O", 0.0623, 0.455, 0.3068], ["O", 0.7885, 0.5267, 0.9383], ["O", 0.499, 0.0556, 0.4647], ["O", 0.8669, 0.9703, 0.3024], ["O", 0.4266, 0.6582, 0.9705], ["O", 0.981, 0.9479, 0.6822], ["O", 0.0189, 0.0898, 0.0405], ["Ta", 0.5025, 0.8083, 0.9331], ["O", 0.5875, 0.6248, 0.668], ["O", 0.0019, 0.4727, 0.7763], ["Ta", 0.7591, 0.5554, 0.0839], ["O", 0.6257, 0.722, 0.8838], ["O", 0.7343, 0.7232, 0.098], ["O", 0.5373, 0.1529, 0.1622], ["O", 0.1939, 0.5893, 0.1896], ["Ta", 0.5115, 0.0708, 0.307], ["O", 0.5012, 0.3682, 0.4972], ["O", 0.5905, 0.4857, 0.8606], ["O", 0.3745, 0.5057, 0.1017], ["O", 0.0568, 0.1689, 0.6483], ["Ta", 0.6559, 0.0622, 0.8291], ["O", 0.4001, 0.5219, 0.3589], ["O", 0.4323, 0.6944, 0.2138], ["O", 0.662, 0.1187, 0.3371], ["Ca", 0.1033, 0.5192, 0.4762], ["O", 0.913, 0.6086, 0.1096], ["O", 0.8983, 0.0643, 0.4926], ["Ca", 0.212, 0.1435, 0.2689], ["O", 0.0934, 0.0036, 0.2474], ["O", 0.2609, 0.8074, 0.1449], ["Ta", 0.0407, 0.3117, 0.7437], ["O", 0.8424, 0.2652, 0.4017], ["O", 0.9029, 0.2622, 0.7654], ["O", 0.1936, 0.6471, 0.9713], ["O", 0.8683, 0.1553, 0.2115], ["O", 0.1476, 0.8835, 0.8067], ["O", 0.3597, 0.067, 0.7638], ["Ta", 0.4264, 0.2716, 0.1449], ["O", 0.6727, 0.1898, 0.9157], ["O", 0.365, 0.0212, 0.2296], ["O", 0.7741, 0.478, 0.7144], ["O", 0.8087, 0.6859, 0.734], ["O", 0.5797, 0.0979, 0.6909], ["Ta", 0.2911, 0.6573, 0.0813], ["Ta", 0.3995, 0.3657, 0.3898], ["Ta", 0.8157, 0.12, 0.3628], ["Ta", 0.9545, 0.0004, 0.179], ["O", 0.7917, 0.0046, 0.8103], ["O", 0.1872, 0.9936, 0.6319], ["Ca", 0.1327, 0.8112, 0.3016], ["Ta", 0.6771, 0.6044, 0.7819], ["O", 0.9206, 0.5544, 0.5329], ["Ca", 0.303, 0.2424, 0.8713], ["O", 0.2522, 0.3627, 0.4625], ["Ca", 0.7675, 0.3485, 0.8547], ["O", 0.505, 0.3805, 0.2509], ["O", 0.4061, 0.2072, 0.3219], ["O", 0.5756, 0.9511, 0.9001], ["Ca", 0.5644, 0.5509, 0.5024], ["O", 0.0742, 0.3684, 0.588], ["O", 0.3185, 0.8529, 0.3639], ["Ta", 0.0279, 0.2499, 0.0307], ["O", 0.4365, 0.6881, 0.5078], ["O", 0.2856, 0.3475, 0.2323], ["O", 0.3458, 0.1848, 0.5685], ["O", 0.2456, 0.7798, 0.6508], ["O", 0.0255, 0.6861, 0.6872], ["O", 0.3142, 0.2135, 0.0593], ["Ta", 0.4693, 0.4856, 0.9625], ["O", 0.3936, 0.9193, 0.6058], ["O", 0.5918, 0.5466, 0.0943], ["O", 0.4683, 0.8633, 0.0733], ["Ta", 0.904, 0.5679, 0.6787], ["Ta", 0.1926, 0.2522, 0.5631], ["Ca", 0.9093, 0.3563, 0.2666], ["O", 0.101, 0.261, 0.8897], ["O", 0.5143, 0.3381, 0.0336], ["O", 0.7685, 0.4187, 0.1609], ["O", 0.9446, 0.7613, 0.9402], ["O", 0.073, 0.8757, 0.5051], ["O", 0.0775, 0.2674, 0.1833], ["Ta", 0.3149, 0.7717, 0.5006]]}, "run_times": ["r²SCAN and HSE06 on the channel's crystal in our DFT code (8 atoms): 8 s on 16 vCPUs (Intel Xeon).", "melt, quench and vibrations of the glass with PET-MAD, 6 runs (104 atoms): 1,608 to 1,800 s each on 4 vCPUs (AMD EPYC).", "r²SCAN relaxation of the glass in our DFT code, 6 runs (104 atoms): 127 to 1,175 s each on 16 vCPUs (AMD EPYC, Intel Xeon).", "levels of the glass in our DFT code, once with HSE06 and twice with dielectric-dependent PBE0, 6 runs (104 atoms): 307 to 960 s each on 16 vCPUs (AMD EPYC, Intel Xeon).", "melt and quench of the insulator on the channel with PET-MAD, 10 runs (275 atoms): 1,009 to 2,356 s each on 16 vCPUs (AMD EPYC).", "r²SCAN relaxation of the stack in our DFT code, 10 runs (371 atoms): 223 to 1,055 s each on 16 vCPUs (AMD EPYC, Intel Xeon)."]}